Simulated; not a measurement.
{"formula": "HfNbC2", "space_group": "R-3m", "property": "surface energy and work function", "of": {"face": "(1 0 -1 4)", "termination": "HfNbC2, with HfNbC2 at 2.28 Å beneath it as cut"}, "method": {"name": "r²SCAN on a slab", "program": "dft", "known_error": "In our r²SCAN tests, work functions were 0.2 eV too low on average and up to 0.7 (37 faces of 16 crystals), and five elements' mean surface energies within 21% of measurement; compounds' are untested."}, "notes": ["The surface stress is rough: in our test on one face of a metal, it went from 0.8 to 1.9 N/m with the mesh and the thickness.", "The slab is bare and stoichiometric. A learned potential (PET-OMat) chose its cut and starting positions, from which r²SCAN relaxed it. A reconstruction may have been missed, and no other thickness was tried.", "The values leave out spin–orbit coupling."], "structure": {"cell": {"a": 3.218, "c": 15.81}, "sites": [["Hf", "3a", 0, 0, 0], ["Nb", "3b", 0, 0, 0.5], ["C", "6c", 0, 0, 0.2477]], "relaxed_in": "r²SCAN", "starting_structure": "a calculated one from the Materials Project", "slab": {"atoms": 28, "thickness_A": 15.9, "surface_cell": {"a": 3.22, "b": 6.45, "gamma": 90.0}}}, "values": {"surface_energy_J_per_m2": 1.67, "work_function_eV": 3.57, "tensile_surface_stress_averaged_over_directions_N_per_m": 3.6, "outer_atoms_move_out_from_slab_middle_A": {"C": 0.02, "Hf": -0.06, "Nb": -0.16}}, "ground_state": {"method": "r²SCAN", "program": "dft", "energy_above_hull_meV_per_atom": 0, "magnetic_order": "none"}, "notes_on_the_results": {"notes": ["The cut breaks 19.3 Hf–Nb (3.22 Å), 9.6 Hf–C (2.30 Å), 9.6 Hf–Hf (3.22 Å), 9.6 Nb–C (2.26 Å) and 9.6 Nb–Nb (3.22 Å) bonds per nm², for the two new faces together."]}, "run_times": {"this_property": ["The learned potential PET-OMat, first guess at the structure, which DFT may not use (4 atoms): 9 s on 4 vCPUs (Intel Xeon).", "The learned potential PET-OMat, screening and relaxations of candidate slabs, 3 runs (at most 112 atoms): from 29 s (1 face) to 81 s (13 faces) on 16 vCPUs, summing to 2.3 min.", "r²SCAN relaxation in a fixed cell (28 atoms, 72 k-points, cell with vacuum, 6 steps): 54 s on 4 vCPUs (AMD EPYC 9R05).", "r²SCAN single point, 2 runs: 52 s (4 atoms, 4,437 k-points) and 84 s (28 atoms, 153 k-points, cell with vacuum) on 4 vCPUs (Intel Xeon 6975P-C).", "r²SCAN relaxation in a fixed cell, 5 runs (cell with vacuum): from 26 s (24 atoms, 84 k-points, 4 steps) to 93 s (48 atoms, 42 k-points, 6 steps) on 16 vCPUs (AMD EPYC), summing to 4.6 min.", "r²SCAN single point, 7 runs: from 25 s (8 atoms, 2,160 k-points) to 94 s (48 atoms, 90 k-points, cell with vacuum) on 16 vCPUs (AMD EPYC), summing to 6.0 min.", "r²SCAN single point (4 atoms, 4,080 k-points): 65 s on 4 vCPUs (AMD EPYC).", "Together these used 3.7 vCPU-hours.", "These runs were for 6 cuts of its faces together."]}}